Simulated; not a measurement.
{"formula": "La12Ni6Ga", "space_group": "Im-3", "property": "optical response and colour of a metal", "method": {"name": "r²SCAN", "program": "dft", "known_error": "In our tests on 21 metals, its reflectance near 633 nm missed the measured one by 4 percentage points in the median, but by 19 to 28 in copper, TiN and AuAl₂, and in an earlier test by 38 in VN."}, "notes": ["The spectrum is that of independent particles, without local fields or spin–orbit coupling. The free electrons' damping isn't calculated, but taken as 0.1 eV. The transitions between bands are smeared by 0.1 eV, and their lifetimes, which would smooth peaks and dips, are left out.", "A reflectance is a flat surface's at normal incidence, and the colour is that of its mirror reflection in daylight. They and ε are means over polarisations. The film is free-standing and has that mean ε, and the sunlight is AM1.5G. The sphere is far smaller than the wavelength, and a value for a range is a mean over photon energy.", "r²SCAN misplaces the f levels of La, so the transitions from or to them are unreliable.", "The lowest plasmon is taken as the first energy at which ε₁ rises through zero with an ε₂ under 2, or under 5 if that zero is sharp. The strongest peak of energy loss can lie far higher. Over 8 eV ε₁ often grazes zero, so the plasmon can be many eV wide, and another zero could have counted. Its energy hasn't been tested against measurement."], "structure": {"cell": {"a": 10.156}, "sites": [["La", "24g", 0, 0.1807, 0.3092], ["Ni", "12e", 0.1265, 0, 0.5], ["Ga", "2a", 0, 0, 0]], "relaxed_in": "r²SCAN", "starting_structure": "a calculated one from the Alexandria database"}, "values": {"unscreened_plasma_energy_of_free_electrons_eV": 2.13, "lowest_plasmon_eV": 10.94, "interband_onset_eV": null, "reflectance_percent": {"450 nm": 53, "550 nm": 57, "633 nm": 60, "650 nm": 62}, "permittivity_at_633_nm": {"ε1": -7.0, "ε2": 17}, "interband_ε2": {"0.5 eV": 79, "0.75 eV": 64, "1 eV": 54, "1.25 eV": 40, "1.5 eV": 26, "2 eV": 17, "3 eV": 12, "5 eV": 5.6}, "plasmonic_quality_−ε1/ε2_at_633_nm": 0.4, "colour_CIELAB": {"L*": 80, "a*": 0, "b*": 4, "C*": 4}, "sunlight_absorbed_by_an_opaque_piece_percent": 37, "daylight_through_a_10_nm_film_percent": 26, "absorption_of_a_small_sphere_in_water_um2_per_um3": {"400 to 700 nm": 18, "700 to 1350 nm": 4.4}, "mean_interband_ε2_from_800_to_2500_nm": 51}, "ground_state": {"method": "r²SCAN", "program": "dft", "energy_above_hull_meV_per_atom": 0, "magnetic_order": "none"}, "notes_on_the_results": {"notes": ["With the transitions between bands, the lowest plasmon lies at 10.94 eV, where the mean ε₁ rises through zero and ε₂, with the free electrons' part, is 0.74.", "The mean ε₂ of the transitions between bands is already over 1 at 0.3 eV, the lowest energy that is looked at, so no onset is given. A clear window, in which it stays under 1 just above the plasmon, is looked for only where the plasmon lies under 5 eV.", "The absorption of a small sphere of it in water has no strong, clear peak between 0.5 and 5 eV, but rises to 92 μm² per μm³ by 5 eV. The sphere's plasmon needs ε₁ near −3.5 and a small ε₂."]}, "run_times": {"this_property": ["r²SCAN single point with independent-particle optics (19 atoms, 5×5×5 k-mesh, 444 bands, k·p interpolation between the k-points): 4.3 min on 4 vCPUs (Intel Xeon)."]}}